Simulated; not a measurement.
{"series": "exchange with a surface group, as the crystal changes (reaction: GeH₄(g) + H* → GeH₃* + H₂(g); face: (0001)-2×2 with N adatoms; cover of the other sites: H; at a surface N adatom)", "what_changes": "the crystal", "about": "These values are gathered from the members' own records, and the series may have further members that aren't given here. A pair of members is compared in the methods that have both. The methods disagree on it if two put it in opposite orders, each by more than any stated margin, and it's otherwise too close to tell if one is within that margin. Signs are counted likewise. A percentage is null where the mean size is within the margin. Agreement between methods doesn't show that they're right.", "quantities": [{"quantity": "the barrier from the lowest earlier minimum on the surface to the saddle, in eV", "methods_and_checks": ["Plane-wave PAW DFT on slabs in the DFT code, with no zero-point terms. A learned potential proposed the structures, r²SCAN+rVV10 converged them, and any other method is a single point on those. This sort of step hasn't been checked against measurements. Where 17 of our saddles' energies from the gas were set against experiments, mostly for small molecules on silicon and metals, r²SCAN+rVV10 was off by 0.38 eV on average (70% of their mean size), and too low in 16. On the same structures the error was 0.30 eV (55%) in rev-vdW-DF2, 0.28 eV (51%) in RPBE. RPBE has no dispersion term, so can put a state that dispersion binds, as it does a large adsorbed molecule, far too high. The methods' agreement is therefore also counted without it."], "members": [{"member": "AlN", "note": "Its value was withheld."}, {"member": "GaN", "r²SCAN+rVV10": 1.77, "HSE06-D3(BJ)": 1.76, "rev-vdW-DF2": 1.74, "RPBE": 1.72, "ωB97M-V": 1.95}, {"member": "InN", "r²SCAN+rVV10": 1.58, "HSE06-D3(BJ)": 1.59, "rev-vdW-DF2": 1.53, "RPBE": 1.47}], "agreement": {"margin": 0.03, "all methods but RPBE": {"on_each_member's_sign": {"agree": 2, "disagree": 0}, "on_each_pair's_order": {"agree": 1, "disagree": 0}}, "all methods": {"on_each_member's_sign": {"agree": 2, "disagree": 0}, "on_each_pair's_order": {"agree": 1, "disagree": 0}}, "HSE06-D3(BJ) against r²SCAN+rVV10": {"on_each_member's_sign": {"agree": 2, "disagree": 0}, "on_each_pair's_order": {"agree": 1, "disagree": 0}, "mean_difference": 0.0, "mean_absolute_difference_as_percent_of_the_mean_size": 0.6, "mean_absolute_difference_in_changes_between_members_as_percent_of_their_mean_size": 10.5}, "rev-vdW-DF2 against r²SCAN+rVV10": {"on_each_member's_sign": {"agree": 2, "disagree": 0}, "on_each_pair's_order": {"agree": 1, "disagree": 0}, "mean_difference": -0.04, "mean_absolute_difference_as_percent_of_the_mean_size": 2.4, "mean_absolute_difference_in_changes_between_members_as_percent_of_their_mean_size": 10.5}, "RPBE against r²SCAN+rVV10": {"on_each_member's_sign": {"agree": 2, "disagree": 0}, "on_each_pair's_order": {"agree": 1, "disagree": 0}, "mean_difference": -0.08, "mean_absolute_difference_as_percent_of_the_mean_size": 4.8, "mean_absolute_difference_in_changes_between_members_as_percent_of_their_mean_size": 31.6}}}, {"quantity": "the largest rise on the whole way from the reactants to the products, any desorption included, in eV", "methods_and_checks": ["Plane-wave PAW DFT on slabs in the DFT code, with no zero-point terms. A learned potential proposed the structures, r²SCAN+rVV10 converged them, and any other method is a single point on those. This sort of step hasn't been checked against measurements. Where 17 of our saddles' energies from the gas were set against experiments, mostly for small molecules on silicon and metals, r²SCAN+rVV10 was off by 0.38 eV on average (70% of their mean size), and too low in 16. On the same structures the error was 0.30 eV (55%) in rev-vdW-DF2, 0.28 eV (51%) in RPBE. RPBE has no dispersion term, so can put a state that dispersion binds, as it does a large adsorbed molecule, far too high. The methods' agreement is therefore also counted without it."], "members": [{"member": "AlN", "note": "Its value was withheld."}, {"member": "GaN", "r²SCAN+rVV10": 1.77, "HSE06-D3(BJ)": 1.76, "rev-vdW-DF2": 1.74, "RPBE": 1.97, "ωB97M-V": 1.95}, {"member": "InN", "r²SCAN+rVV10": 1.58, "HSE06-D3(BJ)": 1.59, "rev-vdW-DF2": 1.53, "RPBE": 1.68}], "agreement": {"margin": 0.03, "all methods but RPBE": {"on_each_member's_sign": {"agree": 2, "disagree": 0}, "on_each_pair's_order": {"agree": 1, "disagree": 0}}, "all methods": {"on_each_member's_sign": {"agree": 2, "disagree": 0}, "on_each_pair's_order": {"agree": 1, "disagree": 0}}, "HSE06-D3(BJ) against r²SCAN+rVV10": {"on_each_member's_sign": {"agree": 2, "disagree": 0}, "on_each_pair's_order": {"agree": 1, "disagree": 0}, "mean_difference": 0.0, "mean_absolute_difference_as_percent_of_the_mean_size": 0.6, "mean_absolute_difference_in_changes_between_members_as_percent_of_their_mean_size": 10.5}, "rev-vdW-DF2 against r²SCAN+rVV10": {"on_each_member's_sign": {"agree": 2, "disagree": 0}, "on_each_pair's_order": {"agree": 1, "disagree": 0}, "mean_difference": -0.04, "mean_absolute_difference_as_percent_of_the_mean_size": 2.4, "mean_absolute_difference_in_changes_between_members_as_percent_of_their_mean_size": 10.5}, "RPBE against r²SCAN+rVV10": {"on_each_member's_sign": {"agree": 2, "disagree": 0}, "on_each_pair's_order": {"agree": 1, "disagree": 0}, "mean_difference": 0.15, "mean_absolute_difference_as_percent_of_the_mean_size": 9.0, "mean_absolute_difference_in_changes_between_members_as_percent_of_their_mean_size": 52.6}}}, {"quantity": "the saddle's energy from the gas, in eV", "methods_and_checks": ["Plane-wave PAW DFT on slabs in the DFT code, with no zero-point terms. A learned potential proposed the structures, r²SCAN+rVV10 converged them, and any other method is a single point on those. This sort of step hasn't been checked against measurements. Where 17 of our saddles' energies from the gas were set against experiments, mostly for small molecules on silicon and metals, r²SCAN+rVV10 was off by 0.38 eV on average (70% of their mean size), and too low in 16. On the same structures the error was 0.30 eV (55%) in rev-vdW-DF2, 0.28 eV (51%) in RPBE. RPBE has no dispersion term, so can put a state that dispersion binds, as it does a large adsorbed molecule, far too high. The methods' agreement is therefore also counted without it."], "members": [{"member": "AlN", "note": "Its value was withheld."}, {"member": "GaN", "r²SCAN+rVV10": 1.48, "HSE06-D3(BJ)": 1.37, "rev-vdW-DF2": 1.53, "RPBE": 1.97, "ωB97M-V": 1.6}, {"member": "InN", "r²SCAN+rVV10": 1.24, "HSE06-D3(BJ)": 1.11, "rev-vdW-DF2": 1.28, "RPBE": 1.68}], "agreement": {"margin": 0.03, "all methods but RPBE": {"on_each_member's_sign": {"agree": 2, "disagree": 0}, "on_each_pair's_order": {"agree": 1, "disagree": 0}}, "all methods": {"on_each_member's_sign": {"agree": 2, "disagree": 0}, "on_each_pair's_order": {"agree": 1, "disagree": 0}}, "HSE06-D3(BJ) against r²SCAN+rVV10": {"on_each_member's_sign": {"agree": 2, "disagree": 0}, "on_each_pair's_order": {"agree": 1, "disagree": 0}, "mean_difference": -0.12, "mean_absolute_difference_as_percent_of_the_mean_size": 8.8, "mean_absolute_difference_in_changes_between_members_as_percent_of_their_mean_size": 8.3}, "rev-vdW-DF2 against r²SCAN+rVV10": {"on_each_member's_sign": {"agree": 2, "disagree": 0}, "on_each_pair's_order": {"agree": 1, "disagree": 0}, "mean_difference": 0.045, "mean_absolute_difference_as_percent_of_the_mean_size": 3.3, "mean_absolute_difference_in_changes_between_members_as_percent_of_their_mean_size": 4.2}, "RPBE against r²SCAN+rVV10": {"on_each_member's_sign": {"agree": 2, "disagree": 0}, "on_each_pair's_order": {"agree": 1, "disagree": 0}, "mean_difference": 0.465, "mean_absolute_difference_as_percent_of_the_mean_size": 34.2, "mean_absolute_difference_in_changes_between_members_as_percent_of_their_mean_size": 20.8}}}, {"quantity": "the adsorption energy, in eV", "methods_and_checks": ["Plane-wave PAW DFT on slabs in the DFT code, with no zero-point terms. A learned potential proposed the structures, r²SCAN+rVV10 converged them, and any other method is a single point on those. This sort of step hasn't been checked against measurements. Where 17 of our saddles' energies from the gas were set against experiments, mostly for small molecules on silicon and metals, r²SCAN+rVV10 was off by 0.38 eV on average (70% of their mean size), and too low in 16. On the same structures the error was 0.30 eV (55%) in rev-vdW-DF2, 0.28 eV (51%) in RPBE. RPBE has no dispersion term, so can put a state that dispersion binds, as it does a large adsorbed molecule, far too high. The methods' agreement is therefore also counted without it."], "members": [{"member": "AlN", "note": "Its own record lists a doubt.", "r²SCAN+rVV10": -0.24, "HSE06-D3(BJ)": -0.35, "rev-vdW-DF2": -0.22, "RPBE": 0.1, "ωB97M-V": -0.3}, {"member": "GaN", "r²SCAN+rVV10": -0.29, "HSE06-D3(BJ)": -0.39, "rev-vdW-DF2": -0.21, "RPBE": 0.25, "ωB97M-V": -0.36}, {"member": "InN", "r²SCAN+rVV10": -0.34, "HSE06-D3(BJ)": -0.43, "rev-vdW-DF2": -0.24, "RPBE": 0.21}], "agreement": {"margin": 0.03, "all methods but RPBE": {"on_each_member's_sign": {"agree": 3, "disagree": 0}, "on_each_pair's_order": {"agree": 0, "disagree": 0, "too_close_to_tell": 3}}, "all methods": {"on_each_member's_sign": {"agree": 0, "disagree": 3}, "on_each_pair's_order": {"agree": 0, "disagree": 2, "too_close_to_tell": 1}}, "HSE06-D3(BJ) against r²SCAN+rVV10": {"on_each_member's_sign": {"agree": 3, "disagree": 0}, "on_each_pair's_order": {"agree": 3, "disagree": 0}, "mean_difference": -0.1, "mean_absolute_difference_as_percent_of_the_mean_size": 34.5, "mean_absolute_difference_in_changes_between_members_as_percent_of_their_mean_size": 20.0}, "rev-vdW-DF2 against r²SCAN+rVV10": {"on_each_member's_sign": {"agree": 3, "disagree": 0}, "on_each_pair's_order": {"agree": 0, "disagree": 0, "too_close_to_tell": 3}, "mean_difference": 0.0667, "mean_absolute_difference_as_percent_of_the_mean_size": 23.0, "mean_absolute_difference_in_changes_between_members_as_percent_of_their_mean_size": 80.0}, "ωB97M-V against r²SCAN+rVV10": {"on_each_member's_sign": {"agree": 2, "disagree": 0}, "on_each_pair's_order": {"agree": 1, "disagree": 0}, "mean_difference": -0.065, "mean_absolute_difference_as_percent_of_the_mean_size": 24.5, "mean_absolute_difference_in_changes_between_members_as_percent_of_their_mean_size": 20.0}, "RPBE against r²SCAN+rVV10": {"on_each_member's_sign": {"agree": 0, "disagree": 3}, "on_each_pair's_order": {"agree": 1, "disagree": 2}, "mean_difference": 0.477, "mean_absolute_difference_as_percent_of_the_mean_size": 164.4, "mean_absolute_difference_in_changes_between_members_as_percent_of_their_mean_size": 210.0}}}, {"quantity": "the reaction energy, in eV", "methods_and_checks": ["Plane-wave PAW DFT on slabs in the DFT code, with no zero-point terms. A learned potential proposed the structures, r²SCAN+rVV10 converged them, and any other method is a single point on those. This sort of step hasn't been checked against measurements. Where 17 of our saddles' energies from the gas were set against experiments, mostly for small molecules on silicon and metals, r²SCAN+rVV10 was off by 0.38 eV on average (70% of their mean size), and too low in 16. On the same structures the error was 0.30 eV (55%) in rev-vdW-DF2, 0.28 eV (51%) in RPBE. RPBE has no dispersion term, so can put a state that dispersion binds, as it does a large adsorbed molecule, far too high. The methods' agreement is therefore also counted without it."], "members": [{"member": "AlN", "note": "Its own record lists a doubt.", "r²SCAN+rVV10": 0.04, "HSE06-D3(BJ)": -0.04, "rev-vdW-DF2": 0.02, "RPBE": 0.29, "ωB97M-V": 0.03}, {"member": "GaN", "r²SCAN+rVV10": 0.05, "HSE06-D3(BJ)": -0.01, "rev-vdW-DF2": 0.04, "RPBE": 0.29, "ωB97M-V": 0.06}, {"member": "InN", "r²SCAN+rVV10": 0.02, "HSE06-D3(BJ)": -0.04, "rev-vdW-DF2": 0.0, "RPBE": 0.26}], "agreement": {"margin": 0.03, "all methods but RPBE": {"on_each_member's_sign": {"agree": 0, "disagree": 1, "too_close_to_tell": 2}, "on_each_pair's_order": {"agree": 0, "disagree": 0, "too_close_to_tell": 3}}, "all methods": {"on_each_member's_sign": {"agree": 0, "disagree": 2, "too_close_to_tell": 1}, "on_each_pair's_order": {"agree": 0, "disagree": 0, "too_close_to_tell": 3}}, "HSE06-D3(BJ) against r²SCAN+rVV10": {"on_each_member's_sign": {"agree": 0, "disagree": 1, "too_close_to_tell": 2}, "on_each_pair's_order": {"agree": 0, "disagree": 0, "too_close_to_tell": 3}, "mean_difference": -0.0667, "mean_absolute_difference_as_percent_of_the_mean_size": 181.8, "mean_absolute_difference_in_changes_between_members_as_percent_of_their_mean_size": null}, "rev-vdW-DF2 against r²SCAN+rVV10": {"on_each_member's_sign": {"agree": 1, "disagree": 0, "too_close_to_tell": 2}, "on_each_pair's_order": {"agree": 0, "disagree": 0, "too_close_to_tell": 3}, "mean_difference": -0.0167, "mean_absolute_difference_as_percent_of_the_mean_size": 45.5, "mean_absolute_difference_in_changes_between_members_as_percent_of_their_mean_size": null}, "ωB97M-V against r²SCAN+rVV10": {"on_each_member's_sign": {"agree": 1, "disagree": 0, "too_close_to_tell": 1}, "on_each_pair's_order": {"agree": 0, "disagree": 0, "too_close_to_tell": 1}, "mean_difference": 0.0, "mean_absolute_difference_as_percent_of_the_mean_size": 22.2, "mean_absolute_difference_in_changes_between_members_as_percent_of_their_mean_size": null}, "RPBE against r²SCAN+rVV10": {"on_each_member's_sign": {"agree": 2, "disagree": 0, "too_close_to_tell": 1}, "on_each_pair's_order": {"agree": 0, "disagree": 0, "too_close_to_tell": 3}, "mean_difference": 0.243, "mean_absolute_difference_as_percent_of_the_mean_size": 663.6, "mean_absolute_difference_in_changes_between_members_as_percent_of_their_mean_size": null}}}]}